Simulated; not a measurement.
{"formula": "CeGa2Al2", "space_group": "I4/mmm", "property": "optical response and colour of a metal", "method": {"name": "r²SCAN", "program": "dft", "known_error": "In our tests on 21 metals, its reflectance near 633 nm missed the measured one by 4 percentage points in the median, but by 19 to 28 in copper, TiN and AuAl₂, and in an earlier test by 38 in VN."}, "notes": ["The spectrum is that of independent particles, without local fields or spin–orbit coupling. The free electrons' damping isn't calculated, but taken as 0.1 eV. The transitions between bands are smeared by 0.1 eV, and their lifetimes, which would smooth peaks and dips, are left out.", "A reflectance is a flat surface's at normal incidence, and the colour is that of its mirror reflection in daylight. They and ε are means over polarisations. The film is free-standing and has that mean ε, and the sunlight is AM1.5G. The sphere is far smaller than the wavelength, and a value for a range is a mean over photon energy. The dip is the lowest clear local minimum from 390 to 750 nm, and its place is only rough.", "The lowest plasmon is taken as the first energy at which ε₁ rises through zero with an ε₂ under 2, or under 5 if that zero is sharp. The strongest peak of energy loss can lie far higher. Over 8 eV ε₁ often grazes zero, so the plasmon can be many eV wide, and another zero could have counted. Its energy hasn't been tested against measurement.", "The remaining notes are on the crystal's structure and ground state.", "r²SCAN leaves the 4f electron of trivalent Ce at the Fermi level, which can make an insulator a metal. A partly filled 4f shell has several states in r²SCAN, and a calculation can end in one that is up to 0.1 eV per atom above the lowest.", "r²SCAN can give a metal moments that are too large, or that the real one lacks, and can choose the wrong order."], "caution": "Some of these results are doubtful; see the notes after them.", "values": {"unscreened_plasma_energy_of_free_electrons_eV": 4.58, "least_unscreened_plasma_energy_over_polarisations_eV": 4.1, "polarisation_of_plasmon_and_onset": "along c", "lowest_plasmon_eV": 13.89, "interband_onset_eV": null, "reflectance_percent": {"450 nm": 59, "550 nm": 55, "633 nm": 56, "650 nm": 56}, "permittivity_at_633_nm": {"ε1": 1.3, "ε2": 24}, "dip_in_reflectance": {"wavelength_nm": 550, "reflectance_percent": 55}, "interband_ε2": {"0.5 eV": 53, "0.75 eV": 38, "1 eV": 37, "1.25 eV": 38, "1.5 eV": 32, "2 eV": 24, "3 eV": 22, "5 eV": 8.8}, "colour_CIELAB": {"L*": 79, "a*": 1, "b*": -3, "C*": 3}, "sunlight_absorbed_by_an_opaque_piece_percent": 39, "daylight_through_a_10_nm_film_percent": 18, "width_of_hyperbolic_range_eV": 0.0, "absorption_of_a_small_sphere_in_water_um2_per_um3": {"400 to 700 nm": 11, "700 to 1350 nm": 4.3}, "mean_interband_ε2_from_800_to_2500_nm": 38}, "structure": {"cell": {"a": 4.216, "c": 11.129}, "sites": [["Ce", "2a", 0, 0, 0], ["Ga", "4e", 0, 0, 0.3871], ["Al", "4d", 0, 0.5, 0.25]], "relaxed_in": "r²SCAN", "starting_structure": "a calculated one from the Materials Project"}, "ground_state": {"method": "r²SCAN", "program": "dft", "energy_above_hull_meV_per_atom": 0, "magnetic_order": "ferromagnetic", "kind_of_order_is_decided_in_this_method": false}, "notes_on_the_results": {"notes": ["The free electrons' plasma energy is 4.58 eV (4.1 across c and 5.4 along c). The plasmon is given for light polarised along c, where the crystal conducts best. With the transitions between bands, the lowest plasmon lies at 13.89 eV, where that polarisation's ε₁ rises through zero and ε₂, with the free electrons' part, is 0.14.", "For light polarised along c, the ε₂ of the transitions between bands is already over 1 at 0.3 eV, the lowest energy that is looked at, so no onset is given. A clear window, in which it stays under 1 just above the plasmon, is looked for only where the plasmon lies under 5 eV.", "At 633 nm, by axis, ε is 3.5 + 23i across c and −3.2 + 24i along c. Depending on the polarisation, it reflects 54% across c and 59% along c, a contrast of 6 points by the unrounded values.", "The absorption of a small sphere of it in water has no strong, clear peak between 0.5 and 5 eV, but rises to 51 μm² per μm³ by 5 eV. The sphere's plasmon needs ε₁ near −3.5 and a small ε₂.", "From 1.77 eV to 2.74 eV, ε₁ is negative for one polarisation and positive for another, and that is the widest of several such stretches. But to count as hyperbolic it has to be larger in size than ε₂ in both, and no such range is 0.05 eV wide. Within that stretch it comes nearest at 2.42 eV, where ε is 4.6 + 25i across c and −4.4 + 22i along c.", "These are the figures of the magnetic order that is given, and can change much with that order. The plasma energy and colour can be far off if the moments are false. Correlation, which makes the electrons of a narrow f band heavier, is left out, so the real plasma energies are probably lower. Its magnetic order, with its orbitals, has less symmetry than the structure, and so adds to any difference between polarisations. Domains, or warmth, would average that part out. r²SCAN misplaces the f levels of Ce, so the transitions from or to them are unreliable.", "The remaining notes are on the crystal's structure and ground state.", "The magnetic order is undecided, since the lowest states are too close to rank with confidence.", "A distortion to a lower symmetry strains the crystal by up to 0.2%, which is averaged out in the structure that is given."]}, "run_times": {"this_property": ["r²SCAN single point with independent-particle optics (5 atoms, 864 k-points, 42 empty bands, spin-polarised): 7.7 min on 16 vCPUs (AMD EPYC)."]}}